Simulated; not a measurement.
{"formula": "LiGaCl4", "space_group": "I-4", "property": "relaxed structure and formation energy", "method": {"name": "r²SCAN+rVV10", "program": "dft"}, "notes": ["A learned potential took the relaxation's first steps, and DFT finished it. No distortion of lower symmetry was looked for, except any that an order of spins or orbitals brings, so the crystal may be unstable against one.", "The hull is built from a list of measured and predicted phases of these elements, in the same method. Most of those were relaxed by a learned potential and then loosely by DFT, which in a few left the potential's cell as it was.", "The formation energy is relative to bcc Li, α-Ga and Cl₂ molecules.", "The gap of a halide in r²SCAN+rVV10 is typically 25 to 35% too narrow, by our tests."], "values": {"formation_energy_eV_per_atom": -1.657, "energy_above_hull_meV_per_atom": 6, "cohesive_energy_eV_per_atom": 3.31, "band_gap_eV": 5.25, "gap_is_direct": false, "least_direct_gap_eV": 5.26, "density_g_per_cm3": 2.43, "volume_Å3_per_atom": 24.91, "magnetic_order": "none", "dimensions_of_bonding": 3, "is_polar": false, "nearest_neighbours_Å": {"Ga–Cl": 2.19, "Li–Cl": 2.36}, "neighbours": {"Li": "4 Cl at 2.36 Å [LiCl₄ tetrahedron]", "Ga": "4 Cl at 2.19 Å [GaCl₄ tetrahedron]", "Cl": "1 Ga at 2.19 Å and 1 Li at 2.36 Å"}, "shortest_distances_of_other_pairs_Å": {"Li–Ga": 3.72}, "lowest_mixture_of_other_formulas": [{"formula": "GaCl3", "space_group": "P2_1/c", "share_of_atoms": 0.667, "formation_energy_eV_per_atom": -1.366, "structure_is_by_analogy": true}, {"formula": "LiCl", "space_group": "Fm-3m", "share_of_atoms": 0.333, "formation_energy_eV_per_atom": -2.126, "structure_is_from": "the Materials Project"}], "energy_above_that_mixture_meV_per_atom": -38}, "structure": {"cell": {"a": 5.393, "c": 10.28}, "sites": [["Li", "2a", 0, 0, 0], ["Ga", "2c", 0, 0.5, 0.25], ["Cl", "8g", 0.2412, 0.271, 0.1281]], "relaxed_in": "r²SCAN+rVV10", "before_relaxation": {"source": "a calculated one from the Open Quantum Materials Database", "space_group": "I-4", "cell": {"a": 5.798, "c": 9.717}, "sites": [["Li", "2a", 0, 0, 0], ["Ga", "2c", 0, 0.5, 0.25], ["Cl", "8g", 0.2218, 0.2756, 0.1237]]}}, "notes_on_the_results": {"notes": ["Through its 4 Cl, Li shares corners with 4 Ga. Through its 4 Cl, Ga shares corners with 4 Li.", "The crystal lies 6 meV per atom above another structure of this formula, one from the Materials Project in space group P2_1/c. That structure has a formation energy of −1.663 eV per atom and 23.3 Å³ per atom, and is listed with 24 atoms in its primitive cell. On its own mesh of k-points, that structure's gap is 5.1 eV in r²SCAN+rVV10. The Materials Project or the COD lists a sample in that space group.", "The GaCl₃ in the mixture lies 5 meV per atom below a measured form, which is in space group C2/m (COD 8103997).", "No moments survive from a start with parallel spins.", "The band gap is indirect, from the zone-boundary point k = (0.5, 0.5, 0) to Γ. The least direct gap lies at Γ. Here k is in the reciprocal axes of the conventional cell."], "on_the_method": {"known_error": "On compounds with a large volume per atom in our tests, it missed measured formation enthalpies by 0.06 eV per atom and volumes by 1.7% on average. Its competing phases and elements may have used any of our builds. Put on one zero, their energies agreed within 0.13 meV per atom in nine of ten, but about one magnetic run in fifty ended in another state."}}, "run_times": {"relaxation_and_ground_state": ["The learned potential PET-MAD, first guess at the structure, which DFT may not use (6 atoms): 14 s on 4 vCPUs (AMD EPYC).", "r²SCAN+rVV10 single point, 2 runs (6 atoms): 11 s (4×4×4 k-mesh, spin-polarised) and 11 s (245 k-points) on 4 vCPUs (Intel Xeon).", "r²SCAN+rVV10 relaxation, 2 runs (6 atoms): 8 s (75 k-points, 2 steps) and 14 s (4×4×4 k-mesh, 6 steps) on 4 vCPUs (Intel Xeon).", "r²SCAN+rVV10 single point with band energies, 2 runs (6 atoms, 75 k-points): 6 s (bands at 18 k-points) and 15 s (bands at 81 k-points) on 4 vCPUs (Intel Xeon).", "Together these used 5.3 vCPU-minutes."]}}